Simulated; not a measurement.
{"formula": "PbSnIBr3", "space_group": "Cmcm", "property": "band gap", "method": {"name": "HSE06, without phonons or spin–orbit coupling, but for the values that name the coupling", "program": "dft", "known_error": "In our tests on ten halides of Tl or Pb, HSE06 without spin–orbit coupling missed the measured gap by 0.3 eV on average, either way."}, "notes": ["HSE06's band edges were sought on its k-mesh, at points where the ground state's bands lie at or near their edges, and where its own levels pointed to a narrower gap. So a place that symmetry doesn't fix is usually taken from those bands, and is only rough.", "The change that spin–orbit coupling makes to the gap is from HSE06 made self-consistent with it.", "In our tests on five halides of Tl or Pb, HSE06's gap with the coupling was 0.4 to 1.0 eV narrower than the measured one.", "Coordinates of k are in the reciprocal axes of the conventional cell."], "structure": {"cell": {"a": 4.358, "b": 16.832, "c": 12.41}, "sites": [["Pb", "4a", 0, 0, 0], ["Sn", "4c", 0, 0.3682, 0.25], ["I", "4c", 0, 0.7455, 0.25], ["Br", "4c", 0, 1.0123, 0.25], ["Br", "8f", 0, 0.3758, 0.0103]], "relaxed_in": "r²SCAN+rVV10", "starting_structure": "a calculated one from the Alexandria database"}, "values": {"band_gap_eV": 2.32, "gap_type": "indirect", "valence_top_at": "near k = (0.06, 1, 0)", "conduction_bottom_at": "zone-boundary point k = (0.5, 0.5, 0)", "least_direct_gap_eV": 2.43, "least_direct_gap_at": "zone-boundary point k = (0, 1, 0)", "band_gap_with_spin_orbit_eV": 1.86, "gap_type_with_spin_orbit": "indirect, but nearly direct", "least_direct_gap_with_spin_orbit_eV": 1.89}, "ground_state": {"method": "r²SCAN+rVV10", "program": "dft", "energy_above_hull_meV_per_atom": 76, "band_gap_eV": 1.93, "band_gap_with_spin_orbit_eV": 1.49, "magnetic_order": "none"}, "run_times": {"this_property": ["HSE06 single point with band energies, 2 runs (12 atoms): 27 s (24 k-points, bands at 6 k-points) and 28 s (10 k-points, bands at 4 k-points) on 16 vCPUs (Intel Xeon).", "HSE06+SOC single point with band energies (12 atoms, 10 k-points, bands at 4 k-points): 81 s on 32 vCPUs (Intel Xeon).", "Together these used 58 vCPU-minutes."]}}